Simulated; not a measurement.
{"formula": "LaRu2AsN", "space_group": "Cmcm", "property": "Bader charges", "method": {"name": "r²SCAN, with Bader's analysis of the density", "program": "our DFT code", "known_error": "In our tests on over 100 crystals, our DFT code's and VASP's mean charges of an element differed by 0.01 e in the median, and by about 0.3 e at most, in perchlorates, where our DFT code's match a calculation with all the electrons."}, "notes": ["A Bader charge is not an oxidation state: in a salt it's usually smaller, and in an alloy it also counts how the atoms share the space.", "Our own script averages the atoms' charges, and gives any maximum of the density on a bond between two like atoms of a non-metal or metalloid to those atoms.", "Electrons between the atoms, as in an electride, count as an atom's unless the density has a maximum there."], "values": {"mean_charges_e": {"La": 1.65, "Ru": 0.04, "As": -0.43, "N": -1.3}, "mean_basin_volumes_Å3": {"La": 19.4, "Ru": 16.6, "As": 16.8, "N": 11.5}}, "structure": {"cell": {"a": 3.919, "b": 11.339, "c": 7.279}, "sites": [["La", "4c", 0, 0.4546, 0.25], ["Ru", "8f", 0, 0.163, 0.052], ["As", "4c", 0, 0.7295, 0.25], ["N", "4a", 0, 0, 0]], "relaxed_in": "r²SCAN", "starting_structure": "a calculated one, made by putting other elements into a structure from the Materials Project or the Crystallography Open Database and relaxing it with the learned potential PET-OMat"}, "ground_state": {"method": "r²SCAN", "program": "our DFT code", "energy_above_hull_meV_per_atom": 27, "magnetic_order": "none"}, "run_times": {"this_property": ["Our DFT code, r²SCAN single point with Bader charges (10 atoms, 540 k-points): 52 s on 4 vCPUs (AMD EPYC)."]}}